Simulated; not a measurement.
{"formula": "WMn3Pt12", "space_group": "P4/mmm", "property": "magnetic ground state among collinear orders", "method": {"name": "r²SCAN", "program": "dft", "known_error": "On metals of V to Ni other than oxides and halides in our tests, it told rightly whether a magnet has a net moment or is an antiferromagnet in 82 of 96, made strong magnets' net moments 14% too large on average, and gave moments to 13 of 22 that have no magnetic order. Its competing phases and elements may have used any of our builds. Put on one zero, their energies agreed within 0.13 meV per atom in nine of ten, but about one magnetic run in fifty ended in another state."}, "notes": ["The moments are spins alone, and a site's is that within a sphere whose radius is about 0.4 of its atom's shortest bond.", "A label such as Mn1 counts that element's sites, in the structure's order.", "The values with spin–orbit coupling rest on a further run, with no atom moved and the spins started along c. All the others leave it out.", "The polarisation is averaged over about 0.1 eV.", "Moments that are too large can reverse the polarisation's sign, as they do in iron.", "In our tests r²SCAN made most magnetic metals' net moments too large, a few by over half. A weak moment can be several times too large, and even a large one may not be real."], "caution": "Some of these results are doubtful; see the notes after them.", "structure": {"cell": {"a": 3.923, "c": 15.67}, "sites": [["W", "1a", 0, 0, 0], ["Mn", "1b", 0, 0, 0.5], ["Mn", "2g", 0, 0, 0.2548], ["Pt", "1c", 0.5, 0.5, 0], ["Pt", "1d", 0.5, 0.5, 0.5], ["Pt", "2h", 0.5, 0.5, 0.2493], ["Pt", "4i", 0, 0.5, 0.1224], ["Pt", "4i", 0, 0.5, 0.3756]], "relaxed_in": "r²SCAN", "starting_structure": "a calculated one from the Alexandria database"}, "values": {"magnetic_order": "ferromagnetic", "kind_of_order_is_decided_in_this_method": false, "net_moment_μB_per_formula_unit": 14.54, "magnetisation_T": 0.7, "site_moments_μB": {"W": 0.18, "Mn1": 4.09, "Mn2": 4.14, "Pt1": 0.05, "Pt2": 0.24, "Pt3": 0.2, "Pt4": 0.11, "Pt5": 0.23}, "spin_polarisation_at_fermi_level_percent": 15, "with_spin_orbit": {"sizes_of_spin_moments_μB": {"W": 0.13, "Mn": 4.1, "Pt": {"from": 0.06, "to": 0.22}}, "net_spin_moment_μB_per_formula_unit": 14.3}, "without_it_on_the_same_k_points": {"sizes_of_spin_moments_μB": {"W": 0.17, "Mn": 4.12, "Pt": {"from": 0.07, "to": 0.23}}, "net_spin_moment_μB_per_formula_unit": 14.54}, "list_of_orders": [{"order": "parallel spins", "energy_meV_per_magnetic_atom": 0}, {"order": "spins opposed in none of the Mn1–Mn2 pairs at 3.84 Å, none of the Mn1–Mn1 pairs at 3.92 Å and all of the Mn2–Mn2 pairs at 7.98 Å", "energy_meV_per_magnetic_atom": 3.8}, {"order": "spins opposed in all of the Mn1–Mn2 pairs at 3.84 Å, none of the Mn1–Mn1 pairs at 3.92 Å and none of the Mn2–Mn2 pairs at 7.98 Å", "energy_meV_per_magnetic_atom": 17.8}]}, "ground_state": {"method": "r²SCAN", "program": "dft", "energy_above_hull_meV_per_atom": 7}, "notes_on_the_results": {"notes": ["By their coarse meshes of k-points, the list's energies can be several meV off.", "The magnetic order is undecided, since the lowest states are too close to rank with confidence. One of them has opposed spins and no net moment, and the values are for another.", "This is the lowest state found from 15 collinear starts. The list's distances and energies, per Mn, are from rougher runs with fewer k-points, on the structure relaxed from parallel spins. With the full k-points, and relaxed only where that promised a gain, the best other state lies 3.0 meV per Mn higher. The list leaves out further states, from +19.0 up."]}}